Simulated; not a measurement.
{"formula": "Y2AlTe", "space_group": "Cmcm", "property": "relaxed structure and formation energy", "method": {"name": "r²SCAN+rVV10", "program": "dft", "known_error": "On compounds with a large volume per atom in our tests, it missed measured formation enthalpies by 0.06 eV per atom and volumes by 1.7% on average. Its competing phases and elements may have used any of our builds. Put on one zero, their energies agreed within 0.13 meV per atom in nine of ten, but about one magnetic run in fifty ended in another state."}, "notes": ["A learned potential took the relaxation's first steps, and DFT finished it. No distortion of lower symmetry was looked for, except any that an order of spins or orbitals brings, so the crystal may be unstable against one.", "The values with spin–orbit coupling rest on a further run, with no atom moved. All the others leave it out.", "The hull is built from a list of measured and predicted phases of these elements, in the same method. Most of those were relaxed by a learned potential and then loosely by DFT, which in a few left the potential's cell as it was.", "In our tests the cohesive energies of 22 transition metals missed by 0.4 eV per atom on average, and a compound carries its elements' errors in proportion.", "The states at the Fermi level are averaged over about 0.1 eV.", "A label such as Y1 counts that element's sites, in the structure's order.", "The formation energy is relative to hcp Y (ferromagnetic in r²SCAN+rVV10, unlike the real metal; the moments lower that metal by about 40 meV per Y atom), fcc Al and trigonal Te.", "Our list of phases has no other structure of this formula, so none was compared."], "structure": {"cell": {"a": 4.405, "b": 23.359, "c": 4.199}, "sites": [["Y", "4c", 0, 0.0629, 0.25], ["Y", "4c", 0, 0.331, 0.25], ["Al", "4c", 0, 0.4633, 0.25], ["Te", "4c", 0, 0.1943, 0.25]], "relaxed_in": "r²SCAN+rVV10", "before_relaxation": {"source": "a calculated one from the Alexandria database", "space_group": "Cmcm", "cell": {"a": 4.419, "b": 23.532, "c": 4.202}, "sites": [["Y", "4c", 0, 0.0631, 0.25], ["Y", "4c", 0, 0.332, 0.25], ["Al", "4c", 0, 0.4632, 0.25], ["Te", "4c", 0, 0.1947, 0.25]]}}, "values": {"formation_energy_eV_per_atom": -1.073, "energy_above_hull_meV_per_atom": 0, "cohesive_energy_eV_per_atom": 4.81, "band_gap_eV": 0.0, "states_at_fermi_level_per_eV_per_atom": 0.6, "unenhanced_sommerfeld_coefficient_mJ_per_K2_per_mol_of_atoms": 1.42, "density_g_per_cm3": 5.11, "volume_Å3_per_atom": 27.01, "magnetic_order": "none", "formation_energy_with_spin_orbit_eV_per_atom": -1.069, "band_gap_with_spin_orbit_eV": 0.0, "states_at_fermi_level_with_spin_orbit_per_eV_per_atom": 0.6, "dimensions_of_bonding": 3, "is_polar": false, "nearest_neighbours_Å": {"Al–Al": 2.71, "Y–Te": 3.07, "Y–Al": 3.09}, "neighbours": {"Y1": "1 Te at 3.07 Å, 6 Al (4 at 3.10 and 2 at 3.20 Å) and 2 Y at 3.61 Å", "Y2": "1 Al at 3.09 Å and 5 Te (4 at 3.10 and 1 at 3.19 Å)", "Al": "2 Al at 2.71 Å (102° apart) and 7 Y (1 at 3.09, 4 at 3.10 and 2 at 3.20 Å)", "Te": "6 Y (1 at 3.07, 4 at 3.10 and 1 at 3.19 Å) [TeY₆ octahedron, angles 79 to 101°]"}, "lowest_mixture_of_other_formulas": [{"formula": "Y5Al2Te2", "space_group": "Cmce", "share_of_atoms": 0.5, "formation_energy_eV_per_atom": -0.972, "structure_is_from": "Alexandria"}, {"formula": "Y6AlTe5", "space_group": "C2/m", "share_of_atoms": 0.333, "formation_energy_eV_per_atom": -1.414, "structure_is_from": "Alexandria"}, {"formula": "YAl2", "space_group": "Fd-3m", "share_of_atoms": 0.167, "formation_energy_eV_per_atom": -0.588, "structure_is_from": "the Materials Project"}], "energy_above_that_mixture_meV_per_atom": -18}, "notes_on_the_results": {"notes": ["Through its 1 Te, Y1 shares corners with 5 Y (Y–Te–Y 79 to 180°). Through its 5 Te, Y2 shares edges with 8 Y, and corners with 9 Y (Y–Te–Y 79 to 180°). That count leaves out Al.", "The relaxed crystal is itself among the listed phases, one from Alexandria.", "No lower state came from starting with parallel or opposed spins. The first, coarse run had moments, which died in the relaxation."]}, "run_times": {"relaxation_and_ground_state": ["The learned potential PET-MAD, first guess at the structure, which DFT may not use (8 atoms): 11 s on 4 vCPUs (AMD EPYC).", "r²SCAN+rVV10 single point, 10 runs (8 atoms): from 8 s (144 k-points, light settings) to 36 s (144 k-points, spin-polarised, light settings) on 4 vCPUs, summing to 2.8 min.", "r²SCAN+rVV10 single point, 2 runs (16 atoms, spin-polarised, light settings): 22 s (98 k-points) and 37 s (72 k-points) on 16 vCPUs (Intel Xeon).", "r²SCAN+rVV10 relaxation (8 atoms, 243 k-points, spin-polarised, 6 steps): 5 s on one H100 GPU.", "r²SCAN+rVV10 relaxation (8 atoms, 243 k-points, spin-polarised, 6 steps): 49 s on 4 vCPUs (AMD EPYC 9R45).", "r²SCAN+rVV10 single point with band energies (8 atoms, 200 k-points, bands at 179 k-points): 20 s on 4 vCPUs (Intel Xeon Platinum 8375C).", "r²SCAN+rVV10 single point with density of states (8 atoms, 100 k-points, 800-point k-mesh for the density of states): 11 s on 4 vCPUs (AMD EPYC 9R45).", "r²SCAN+rVV10+SOC single point with density of states (8 atoms, 100 k-points, 800-point k-mesh for the density of states): 3 s on one H100 GPU.", "Together these used 33 vCPU-minutes and 8 s of an H100."]}}